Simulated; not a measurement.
{"formula": "CuSbSe2", "space_group": "Pnma", "property": "point defect", "of": {"defect": "Sb vacancy"}, "method": {"name": "HSE06 supercell at one k-point, with the atoms held where r²SCAN+rVV10 left them after a search in PBEsol, and corrected for its size", "program": "VASP 6.6.1, with our DFT code for the band gap and the permittivities, and pydefect 0.10.1 for the correction", "known_error": "This sort of defect wasn't checked systematically, but donors' levels deeper than 0.1 eV were 0.3 eV from measured ones on average, and anion vacancies' 0.5 eV."}, "notes": ["Charges from +1 to −3 were calculated, in a supercell of 64 atoms whose images lie 10.2 Å apart. There, at one mean-value k-point, away from Γ, VASP relaxed 23 defect structures with PBEsol, and then, with r²SCAN+rVV10, the best at each charge that the defect held. A relaxation stops, often at its first step in the second functional, once it is predicted to gain under 4 meV more in the first or 8 meV in the second, and that gain is counted. One that runs out of steps may have up to 50 meV left. The size correction (after Kumagai and Oba) uses a static permittivity of 16 to 55 by axis.", "At a charge of −1 or above, the vacancy's holes can bond the anions around it in many ways. So further starting structures brought those anions together, or moved one towards the empty site. The most promising new structures, if any, were also relaxed in r²SCAN+rVV10, and count where it finds them clearly lower. A still lower one isn't ruled out.", "Only the nearest neighbours are listed, so longer bonds may be left out.", "The remaining notes are on the crystal's structure and ground state.", "r²SCAN+rVV10 puts Cu's and Ag's filled d levels too high, so such a compound's gap is typically 0.6 to 1.1 eV too narrow, and can close."], "caution": "Some of these results are doubtful; see the notes after them.", "structure": {"cell": {"a": 6.347, "b": 3.969, "c": 14.923}, "sites": [["Cu", "4c", 0.2462, 0.25, 0.1716], ["Sb", "4c", 0.2749, 0.25, 0.9404], ["Se", "4c", 0.1213, 0.25, 0.3236], ["Se", "4c", 0.3756, 0.25, 0.5972]], "relaxed_in": "r²SCAN+rVV10", "starting_structure": "a calculated one from the Materials Project"}, "values": {"host_band_gap_eV": 1.21, "stable_charges": [1, -3], "further_charges_may_be_stable": true, "transition_levels": [{"charges": "+1/-3", "above_valence_band_eV": 0.28, "below_conduction_band_eV": 0.93}]}, "ground_state": {"method": "r²SCAN+rVV10", "program": "our DFT code", "energy_above_hull_meV_per_atom": 0, "magnetic_order": "none"}, "notes_on_the_results": {"notes": ["VASP then ran HSE06 on three of the defect's structures and on the perfect cell, with the atoms held. Those are the states that were stable in r²SCAN or might become so, and the hybrid hasn't tested any other charge. The valence-band top is the perfect cell's highest level, moved by r²SCAN's step from its k-point to the true top, and the gap of 1.2 eV is HSE06's by our DFT code. These values leave out spin–orbit coupling, which narrows the ground state's gap by 0.04 eV.", "As the Fermi level rises through the gap, the defect's charge goes from +1 to −3. (+1/−3) lies 0.28 eV above the valence-band top and 0.93 eV below the conduction-band bottom. It takes more than one electron at once (negative U), and there the charge 0 lies 0.42 eV higher by a hydrogen-like estimate, −1 lies 0.17 eV higher and −2 lies 0.06 eV higher by a hydrogen-like estimate.", "Counting from the valence-band top, the study from r²SCAN+rVV10's energies, in the same gap, has (+1/−3) at 0.23 eV.", "At a charge of −3, its 3 nearest Se (at first 2.60 to 2.72 Å away) move about 0.2 Å inwards. At a charge of +1, one Se atom nearby moves 2.5 Å, into the empty site, and then has 2 Se at 2.48 Å.", "At a charge of +1, HSE06 leaves a force of 0.7 eV/Å, net of any in the perfect cell, on an atom, so that state might gain up to some tenths of an eV by relaxing.", "The study in r²SCAN has these doubts, which the hybrid hasn't tested. With the Fermi level at the conduction-band bottom, Cu on Sb's site and a distant vacancy of Cu together cost 1.2 eV less, so there this vacancy may turn into such a pair."]}, "run_times": {"this_property": ["Our DFT code, r²SCAN single point, 2 runs (16 atoms): 11 s (24 k-points) and 31 s (112 k-points) on 4 vCPUs (AMD EPYC).", "Our DFT code, r²SCAN single point with band energies, 3 runs (16 atoms, 72 k-points): from 9 s (bands at 32 k-points) to 17 s (bands at 95 k-points) on 16 vCPUs (AMD EPYC), summing to 36 s.", "Our DFT code, r²SCAN single point with band energies, 2 runs (16 atoms): 22 s (72 k-points, bands at 6 k-points) and 24 s (64 k-points, bands at 4 k-points) on 4 vCPUs (AMD EPYC).", "Our DFT code, HSE06 single point with band energies (16 atoms, 64 k-points, bands at 3 k-points): 3.3 min on 32 vCPUs (AMD EPYC).", "Our DFT code, HSE06 single point (16 atoms, 64 k-points): 2.2 min on 32 vCPUs (AMD EPYC).", "Our DFT code, r²SCAN DFPT Γ-point phonons, permittivity and Born charges with their ground state (16 atoms, 72 k-points, 200-point k-mesh for the density and further k-points of its own for the field's response): 6.0 min on 16 vCPUs (AMD EPYC).", "pydefect, finite-size charge corrections, 27 runs: 2 to 3 s each on 4 vCPUs, summing to 72 s.", "Its runs, timed or not, include those on the perfect crystal, and the semilocal search for the defect's structures."]}}